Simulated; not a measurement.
{"formula": "PbSO4", "space_group": "Pnma", "property": "the formation energy and the cohesive energy", "method": {"name": "the RPA on formation and cohesion, starting from the crystal as relaxed in r²SCAN", "program": "VASP 6.6.1", "as_run": ["VASP calculated the energy by the RPA, with exact exchange, on r²SCAN's orbitals, for the structure that r²SCAN relaxed, and moved no atom."], "by_quantity": ["formation energy, cohesive energy: RPA"], "in_general": "Exact exchange plus correlation in the random-phase approximation (RPA), on r²SCAN's orbitals, for the relaxed crystal, its elements and most free atoms, without vibrations. It takes metals and magnets. In our tests it missed 41 measured formation enthalpies by 0.05 eV per atom on average, and r²SCAN by 0.07. Twelve light insulators' cohesive energies were 0.1 to 0.4 eV per atom below the measurements in Goldzak et al. (2022). VASP gives the exchange and correlation energies. In a second check, our DFT code repeats them for the crystal and most elements, but no free atom. Our own scripts combine and extrapolate runs with several cutoffs, k-meshes, boxes and frozen cores.", "caveats": ["In our tests the RPA bound most nonmagnetic oxides and fluorides too weakly, usually by under 0.1 eV per atom, and at worst by about 0.2.", "The error is judged from the changes with the k-mesh and from tests against a second program. The cohesive energy's error also has an allowance for the free atoms, which is largest, and partly a guess, for an open d shell. Both errors leave out the RPA's own error.", "The RPA's orbitals, r²SCAN's and not PBEsol's, were chosen here partly because they matched measured energies and volumes slightly better, in tests that may have included this crystal."]}, "notes": ["VASP calculated the energy by the RPA, with exact exchange, on r²SCAN's orbitals, for the structure that r²SCAN relaxed, and moved no atom.", "The error is judged from the changes with the k-mesh and from tests against a second program. The cohesive energy's error also has an allowance for the free atoms, which is largest, and partly a guess, for an open d shell. Both errors leave out the RPA's own error. Between two forms of one formula the elements cancel, which usually leaves an error of 0.01 to 0.025 eV per atom. The calculations went as far as 12 k-points for PbSO₄."], "values": {"formation_energy_by_the_RPA_in_eV_per_atom": -1.57, "cohesive_energy_by_the_RPA_in_eV_per_atom": 4.16}, "structure": {"cell": {"a": 8.455, "b": 5.417, "c": 6.983}, "sites": [["Pb", "4c", 0.1914, 0.25, 0.1696], ["S", "4c", 0.065, 0.25, 0.6822], ["O", "4c", 0.1958, 0.25, 0.5408], ["O", "4c", 0.4087, 0.25, 0.9082], ["O", "8d", 0.0815, 0.0264, 0.8059]], "relaxed_in": "r²SCAN", "starting_structure": "a measured one from the Crystallography Open Database"}, "notes_on_the_results": {"notes": ["Formation energy by the RPA: −1.57 ± 0.03 eV per atom, from fcc Pb (space group Fm-3m), orthorhombic S₈ (space group Fddd) and O₂ molecules, whose energies were found beforehand. That form of S is over our size limit for this set-up of the RPA, so its energy is taken as that of rhombohedral S₆ (space group R-3), less the 40 meV per atom by which r²SCAN+rVV10 puts that above it. Solid Pb and S are as r²SCAN+rVV10 relaxed them.", "r²SCAN itself gives a formation energy of −1.587 eV per atom. In our tests the RPA bound most nonmagnetic oxides and fluorides too weakly, usually by under 0.1 eV per atom, and at worst by about 0.2.", "Cohesive energy by the RPA: 4.16 ± 0.05 eV per atom, from free atoms, without zero-point motion. For comparison, it gives 3.00 for fcc Pb, 2.73 for orthorhombic S₈ and 2.46 for O₂ molecules, in eV per atom.", "r²SCAN itself gives a cohesive energy of 4.44 eV per atom. On the same structure as the RPA, exact exchange alone gives 2.0 eV per atom. All of these leave out spin–orbit coupling, which lowers a free atom of Pb, whose shell is open. That alone would make a measured cohesive energy lower, by up to about 0.24 eV per atom."], "on_the_method": {"uncertainty_of_the_calculation": {"formation energy": "0.03 eV per atom", "cohesive energy": "0.05 eV per atom"}}}, "run_times": {"this_calculation": ["Choice of k-meshes: 1 s on 4 vCPUs (Intel Xeon).", "VASP, r²SCAN ground state, 4 runs (24 atoms): from 46 s (2 k-points) to 11 min (6×6×6 k-mesh) on 16 vCPUs, summing to 14 min.", "VASP, RPA@r²SCAN total energy with its ground state (24 atoms, 2 k-points, 540 eV cutoff, all bands, 360 eV response cutoff): 2.2 h on 32 vCPUs (Intel Xeon).", "VASP, EXX@r²SCAN energy with its ground state, 2 runs (24 atoms, 2 k-points): 60 to 78 s each on 16 vCPUs.", "VASP, RPA@r²SCAN total energy at reduced cutoffs with its ground state (24 atoms, 2 k-points, 400 eV cutoff, bands to 220 eV, 150 eV response cutoff): 7.6 min on 16 vCPUs (AMD EPYC).", "VASP, RPA@r²SCAN total energy at reduced cutoffs with its ground state, 2 runs (24 atoms, 400 eV cutoff, bands to 220 eV, 150 eV response cutoff): 21 min (6 k-points) and 65 min (12 k-points) on 32 vCPUs (AMD EPYC).", "Together these used 123 vCPU-hours."]}}